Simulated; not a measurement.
{"property": "adsorption energy", "adsorbate": "NO", "adsorbate_name": "nitric oxide", "adsorbate_formula": "NO", "surface": "bare cubic TaN(100), distorted", "series": ["Adsorption of light diatomic gases on bare cubic TaN(100), distorted, changing the molecule"], "definition": "The energy of the slab with one adsorbate, less those of the relaxed clean slab and the free adsorbate, so that a negative one means binding. It has no zero-point, thermal or spin–orbit term.", "method": "Plane-wave PAW DFT, with a dipole correction and Gaussian smearing of 0.2 eV, extrapolated to none. r²SCAN+rVV10 relaxed the slabs at a cutoff of 570 eV with a Γ-centred 3×3 mesh. rev-vdW-DF2, vdW-DF2 and RPBE each relaxed the lowest structure and its references again, with no search of its own (so a looser form may be lower in it) and with the slab scaled to its own lattice, at 510 eV (570 for vdW-DF2). The free adsorbate is in a box, at Γ with 0.01 eV of smearing. The DFT code's cutoffs are the middle of a smooth edge, and its single points have its search for lower electronic states. Its runs with the adsorbate are spin-polarised, with a free moment.", "slab": "The slab was cut from the bulk crystal, with 3 atomic layers. The lowest is held at the bulk's places. The best arrangements from annealing with the learned potential PET-MAD-S were at most 0.01 eV lower in DFT. Its cell has 48 Ta and 48 N, and one adsorbate on one side, which is 0.65 per nm².", "search": "The learned potential PET-MAD with D3 and another learned potential proposed poses from 208 starts and 24 further moves. DFT took a few steps in 10 trials, and went on to relax 4. The search was for the whole molecule, and didn't look for its reactions, whose products may lie much lower. Starts were put in contact, so a barrier may lie between the gas and a structure here.", "known_errors": "Against 5 measured energies of small molecules on RuO₂, IrO₂ and TiN, r²SCAN+rVV10 failed our check. It missed them by 0.47 eV on average (41% of their mean), mostly binding too strongly. The other methods' errors in the energies were 31% in rev-vdW-DF2, 17% in vdW-DF2 and 36% in RPBE. Against the RPA on its own structures, on Cu, Ru, Mo and TiN, r²SCAN+rVV10 bound molecules more strongly by 0.42 eV on average (44%, in 38 cases), and atoms and radicals by 0.45 eV (12%, in 17). rev-vdW-DF2 did so by 21% and 13%. In 70 random cases, two searches that were at least as thorough as this one differed by over 0.05 eV in five (by up to 1.2 eV, or about 50%), and in a sixth only one of them found a minimum with the molecule whole. So a lower structure is missed in a few per cent or more. In 25 cases, 1.3 to 2 times the area moved the energy by 0.02 eV on average (1%), and 0.19 at most. On ten metallic faces two more held layers moved CO's and O's energies by 0.06 eV on average (2%), and by 0.13 at most. ", "notes": ["Real cubic TaN has vacancies. This perfect, thin slab distorts, which lifts one top N in four and lowers the energy by about 0.17 eV for each top Ta. That pattern is this cell's, not a measured one, and an adsorbate can change it.", "Relaxed again without the adsorbate, the slab ended magnetic, and 0.05 eV below its first state in r²SCAN+rVV10, and the energies count from that lower one.", "The energies here count from a higher, metastable form."], "doubts": ["Some of these results are doubtful; see the notes after them."], "adsorption_energy_eV": {"r²SCAN+rVV10": -3.47, "rev-vdW-DF2": -3.03, "vdW-DF2": null, "RPBE": -2.56}, "why_null": {"vdW-DF2": "The slab doesn't keep its form in that functional, where atoms of the clean one moved by up to 1.8 Å."}, "agreement": "The 3 functionals agree on the sign. They span 0.91 eV, or 26% of r²SCAN+rVV10's value.", "in_r²SCAN+rVV10": {"geometry": {"about": "A bond here is a distance within 0.4 Å of the sum of two covalent radii, or 0.3 Å with H.", "binding": "Its N is bonded to 1 Ta of the surface; its O is bonded to 1 Ta of the surface. Within the slab 1 Ta–N bond opened.", "bonds_to_the_surface": {"adsorbate N to surface Ta (which had 5 N among its neighbours)": {"ang": [1.83], "bond_index_ICOBI": [1.75]}, "adsorbate O to surface Ta (which had 5 N among its neighbours)": {"ang": [1.99], "bond_index_ICOBI": [0.81]}}, "height_of_its_lowest_N_over_the_outermost_N_ang": 1.75, "its_most_changed_bonds_free_and_adsorbed_ang": {"N–O": [[1.146, 1.363]]}, "largest_move_in_the_slab_but_for_H_ang": {"N": 0.8}, "shortest_distance_to_its_periodic_images_ang": 11.08}, "parts_of_the_energy_eV": {"straining_the_slab": 2.0, "straining_the_adsorbate": 1.51, "joining_the_two_in_those_shapes": -6.98}, "rVV10's_term_within_the_whole_eV": -0.07, "bader_charges_e": {"net_on_the_adsorbate's_atoms": -1.32, "at_its_closest_bonds_before_and_after": {"adsorbate N": [0.45, -0.56], "adsorbate O": [-0.45, -0.75], "surface Ta (which had 5 N among its neighbours)": [1.83, 2.31]}}, "dipole_of_the_free_adsorbate_debye": 0.18, "work_function_clean_and_covered_eV": [3.34, 3.74], "d_band_centre_of_the_clean_site_from_the_fermi_level_eV": {"Ta": 0.56}, "moments_muB": {"free_adsorbate": 1.0, "clean_slab": -0.01, "slab_with_the_adsorbate": 0.17, "of_which_on_the_adsorbate_by_hirshfeld": 0.0, "largest_on_an_atom_of_the_slab": {"Ta": 0.45}}, "vibrations": {"about": "Harmonic and unscaled. The slab is fixed. Modes against the surface are rough, and those under 100 cm⁻¹ aren't listed.", "free_per_cm": [1957], "adsorbed_per_cm": [1059, 603, 481, 418, 316, 180], "change_of_zero_point_energy_on_adsorption_eV": 0.07}, "other_relaxed_structures": [{"binding": "Its N is bonded to 1 Ta of the surface; its O is bonded to 1 Ta of the surface.", "closest_bonds": ["adsorbate N to surface Ta (which had 5 N among its neighbours), 1.85 Å", "adsorbate O to surface Ta (which had 5 N among its neighbours), 2.03 Å"], "energy_from_the_same_zero_eV": -3.19}, {"binding": "Its O is bonded to 1 Ta of the surface; its N is bonded to 1 N and 2 Ta of the surface. Within the slab 3 Ta–N bonds opened.", "closest_bonds": ["adsorbate O to surface Ta (which had 5 N among its neighbours), 1.97 Å", "adsorbate N to surface Ta (which had 5 N among its neighbours), 2.12 Å"], "energy_from_the_same_zero_eV": -2.75}], "structure": {"about": "In Å, from the slab's nearest atom, with z along the outward normal.", "cell_ang": [[12.409, 0.0, 0.0], [0.0, 12.409, 0.0], [0.0, 0.0, 22.0]], "adsorbate": ["N -0.82 -0.01 1.63", "O -2.15 -0.03 1.92"], "nearest_atoms_of_the_slab": ["Ta 0.00 0.00 0.00", "Ta -3.23 -0.05 0.25", "N -1.39 -1.69 -0.38", "N -1.41 1.67 -0.38", "N 1.62 1.51 -0.07", "N -4.54 -1.60 0.10", "N -4.52 1.55 -0.05", "N 1.66 -1.57 -0.25", "N -2.98 -0.04 -1.72", "Ta 0.23 3.14 -0.46", "Ta -2.98 -0.02 -4.66"]}}, "as_the_other_functionals_relaxed_it": {"rev-vdW-DF2": {"lattice_longer_by_percent": 0.4, "bond_from_its_N_to_Ta_ang": 1.84}, "RPBE": {"lattice_longer_by_percent": 1.2, "bond_from_its_N_to_Ta_ang": 1.84}}, "orbital_levels_from_the_vacuum_eV": {"about": "An empty level within 1.2 eV of the vacuum is left out.", "r²SCAN+rVV10": {"free_adsorbate": {"highest_filled": -4.91, "lowest_empty": -3.91}}}, "notes_on_the_results": {"doubts": ["In r²SCAN+rVV10, the DFT code gave the warning unconfirmed_state for the slab with the adsorbate."]}, "runs_below": "They are those on the slab with its adsorbate, and any that ran out of memory. The references' had like inputs, and are left out with their warnings. The first steps were stopped after six on purpose, which the DFT code can call a failure.", "run_times": ["run in the DFT code that needed more memory: 147 s on 8 vCPUs (AMD EPYC).", "relaxations with a learned potential, and not DFT (98 atoms): 28 s on one shared H100.", "search for poses with the learned potential PET-MAD-S 1.6.0 and D3 (98 atoms): 549 s on 16 vCPUs (AMD EPYC).", "run in the DFT code that needed more memory, 15 runs: 230 to 8,035 s each on 16 vCPUs (AMD EPYC, Intel Xeon).", "r²SCAN+rVV10 first steps from several poses in the DFT code, 3 runs (98 atoms): 2,967 to 4,123 s each on 32 vCPUs (AMD EPYC, Intel Xeon).", "r²SCAN+rVV10 relaxation, 4 runs (98 atoms): 1,530 to 4,571 s each on 32 vCPUs (AMD EPYC).", "run in the DFT code that needed more memory: 1,072 s on 32 vCPUs (AMD EPYC).", "r²SCAN+rVV10 forces at displaced structures, for vibrations, in the DFT code (98 atoms): 2,588 s on 60 vCPUs (Intel Xeon).", "r²SCAN+rVV10 single point (98 atoms): 3,995 s on 32 vCPUs (AMD EPYC).", "r²SCAN+rVV10 single point, 2 runs (98 atoms): 4,041 to 6,739 s each on 16 vCPUs (AMD EPYC).", "rev-vdW-DF2 relaxation (98 atoms): 331 s on 32 vCPUs (AMD EPYC).", "rev-vdW-DF2 single point (98 atoms): 86 s on 16 vCPUs (AMD EPYC).", "vdW-DF2 relaxation (98 atoms): 1,578 s on 32 vCPUs (AMD EPYC).", "vdW-DF2 single point (98 atoms): 189 s on 16 vCPUs (Intel Xeon).", "RPBE relaxation (98 atoms): 1,125 s on 16 vCPUs (AMD EPYC).", "RPBE single point (98 atoms): 2,349 s on 16 vCPUs (Intel Xeon)."]}